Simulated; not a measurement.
{"formula": "LiAgI2", "space_group": "P3m1", "property": "electric field gradients and quadrupole couplings", "method": {"name": "r²SCAN+rVV10", "program": "dft", "known_error": "In our tests on 74 crystals, 83 quadrupole couplings of various elements lay typically 10% from the measured ones, and within 25% four times in five, though small ones can be far off."}, "notes": ["The gradients are for atoms at rest. Vzz is the tensor's principal value of largest size. A coupling is the size of eQVzz/h, for the isotope's tabulated quadrupole moment Q (Stone, IAEA, INDC(NDS)-0833, 2021). A site's number counts its element's sites in the structure's order.", "Spin–orbit coupling is left out, which can move the gradients at and beside I. In our tests it moved some heavy elements' by next to nothing, and Bi's in Bi₂Se₃ by over half.", "The remaining notes are on the crystal's structure and ground state.", "r²SCAN+rVV10 puts Cu's and Ag's filled d levels too high, so such a compound's gap is typically 1 to 2 eV too narrow, and can close.", "With spin–orbit coupling a gap in r²SCAN+rVV10 is usually too narrow, so it needn't be nearer the real one than the gap without."], "values": {"sites": {"Li": {"Vzz_1e21_V_per_m2": 0.009, "asymmetry": 0.0, "isotope": "7Li", "quadrupole_coupling_size_MHz": 0.0088, "highest_NQR_line_MHz": 0.0044}, "Ag": {"Vzz_1e21_V_per_m2": -0.67, "asymmetry": 0.0}, "I1": {"Vzz_1e21_V_per_m2": -7.77, "asymmetry": 0.0, "Vzz_axis": "along c (towards a neighbouring Li)", "isotope": "127I", "quadrupole_coupling_size_MHz": 129, "highest_NQR_line_MHz": 38.8}, "I2": {"Vzz_1e21_V_per_m2": 10.3, "asymmetry": 0.0, "Vzz_axis": "along c (towards a neighbouring Ag)", "isotope": "127I", "quadrupole_coupling_size_MHz": 172, "highest_NQR_line_MHz": 51.7}}}, "structure": {"cell": {"a": 4.559, "c": 7.412}, "sites": [["Li", "1a", 0, 0, 0], ["Ag", "1b", "1/3", "2/3", 0.4886], ["I", "1a", 0, 0, 0.6278], ["I", "1b", "1/3", "2/3", 0.1089]], "relaxed_in": "r²SCAN+rVV10", "starting_structure": "a calculated one, made by putting other elements into a structure from the Materials Project or the Crystallography Open Database and relaxing it with the learned potential PET-OMat"}, "ground_state": {"method": "r²SCAN+rVV10", "program": "dft", "energy_above_hull_meV_per_atom": 15, "magnetic_order": "none"}, "notes_on_the_results": {"notes": ["By Löwdin's projections, I1's p orbital along the axis of Vzz holds 1.88 electrons, and the two across it 1.83 each on average; I2's p orbital along the axis of Vzz holds 1.84 electrons, and the two across it 1.90 each on average. These counts move charge from anions to cations, so they compare only between sites with like neighbours, and to about 0.03 electron. In our tests an imbalance of under 0.2 electron followed the gradient poorly."]}, "run_times": {"this_property": ["r²SCAN+rVV10 single point with electric field gradients (4 atoms, 320 k-points): 21 s on 4 vCPUs (Intel Xeon).", "r²SCAN+rVV10 single point (4 atoms, 320 k-points): 22 s on 4 vCPUs (Intel Xeon).", "Together these used 2.9 vCPU-minutes."]}}